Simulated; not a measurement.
{"formula": "CuHgMn2O6", "space_group": "C2/m", "property": "orbital make-up of the electronic states", "method": {"name": "r²SCAN+U (U = 3 eV on Cu and 1.7 eV on Mn), with Löwdin's projections of the states", "program": "our DFT code", "known_error": "In our tests on eleven compounds of Cr to Ni, VASP's U, which acts on other orbitals than our DFT code's, gave the d states 1 to 9 points more of the valence edge, in one made the lowest empty state another band's, and moved the d states' centre up by up to 0.4 eV and the anion's p down by up to 0.6 in the five where those were compared, while another choice of orbitals often changes a share by 10 to 60% of itself."}, "notes": ["Our DFT code projects the states on free atoms' orbitals, made orthogonal by Löwdin's method, and our own script averages over energy, so counts and shares are approximate.", "A shell's centre is the mean energy of the middle 80% of its filled states, over all its element's atoms, and its marks are the means around their 10% and 90% points. Its count includes its share of the bonds, so a formally empty shell has one too.", "What a shell has below the lowest energy that is counted, as in the 2s bands of N, O and F, is left out, so its count can be short.", "Energies are from the valence-band top, and states are counted down to −12 eV, or −17 for Hg 5d. A shell may have gaps between its marks, so its centre is a mean and needn't be a level. Weight in a distant band can pull a mark far out, and the centre too.", "The U lowers the filled states of the shell that it acts on and raises the empty ones, so these figures depend on its size.", "The shares of the highest filled and the lowest empty state are means over any states that are degenerate with them. Those within 0.3 eV can differ, since a flatter band nearby can outweigh that state.", "The rest of the states lies in shells that aren't named, such as most elements' outer s, or in no orbital, as between the atoms. Most metals' empty p shells aren't projected on, so their neighbours' counts and shares take in part of that weight.", "These states are calculated without spin–orbit coupling, which would split Hg 5d.", "The remaining notes are on the crystal's structure and ground state.", "In our tests on ten oxides and oxychlorides of divalent Cu, the gap in r²SCAN with a U missed measured ones by 0.4 eV on average, and was from 1.0 too narrow to 0.4 too wide.", "r²SCAN+U can choose the wrong magnetic order, or give one to a crystal that really has none.", "Where Cu is beyond divalent, the gap and the moments can be false: r²SCAN with a U gave both to LaCuO₃, whose films are paramagnetic metals (Wang et al., arXiv:2504.07369, 2025)."], "caution": "The crystal's structure or ground state is in some doubt; see the notes after the results.", "values": {"filled_shells": {"Cu 3d": {"electrons_per_atom": 9.2, "centre_eV": -3.4, "lower_mark_eV": -5.7, "upper_mark_eV": -1.6}, "Hg 5d": {"electrons_per_atom": 9.7, "centre_eV": -6.71, "lower_mark_eV": -7.9, "upper_mark_eV": -4.4}, "Mn 3d": {"electrons_per_atom": 4.8, "centre_eV": -4.52, "lower_mark_eV": -6.7, "upper_mark_eV": -2.0}, "O 2p": {"electrons_per_atom": 5.0, "centre_eV": -3.5, "lower_mark_eV": -6.3, "upper_mark_eV": -1.3}}, "shares_within_0.3_eV_of_the_valence_band_top_percent": {"O 2p": 68, "Cu 3d": 21, "Mn 3d": 9, "Hg 5d": 1, "the rest": 2}, "shares_within_0.3_eV_of_the_conduction_band_bottom_percent": {"Mn 3d": 46, "O 2p": 30, "Cu 3d": 6, "Hg 5d": 1, "the rest": 16}, "shares_of_the_highest_filled_state_percent": {"O 2p": 65, "Cu 3d": 21, "Mn 3d": 12, "the rest": 1}, "shares_of_the_lowest_empty_state_percent": {"Mn 3d": 46, "O 2p": 27, "Cu 3d": 9, "Hg 5d": 2, "the rest": 17}}, "structure": {"cell": {"a": 14.649, "b": 2.895, "c": 7.208, "beta": 110.7}, "sites": [["Cu", "2a", 0, 0, 0], ["Hg", "2c", 0, 0, 0.5], ["Mn", "4i", 0.3369, 0, 0.1193], ["O", "4i", 0.1407, 0, 0.6936], ["O", "4i", 0.1971, 0, 0.0658], ["O", "4i", 0.4657, 0, 0.1428]], "relaxed_in": "r²SCAN+U (U = 3 eV on Cu and 1.7 eV on Mn)", "starting_structure": "a calculated one, made by putting other elements into a structure from the Materials Project or the Crystallography Open Database and relaxing it with the learned potential PET-OMat"}, "ground_state": {"method": "r²SCAN+U", "program": "our DFT code", "energy_above_hull_meV_per_atom": 31, "magnetic_order": "antiferromagnetic"}, "notes_on_the_results": {"notes": ["The remaining notes are on the crystal's structure and ground state.", "The electrons with a U may settle in several states, and this is the lowest that a search found in this cell."]}, "run_times": {"this_property": ["Our DFT code, r²SCAN+U single point with density of states (20 atoms, 9×9×9 k-mesh, 20×20×20 k-mesh for the density of states, spin-polarised): 22 min on 16 vCPUs (Intel Xeon)."]}}